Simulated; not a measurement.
{"title": "On ZnF₂(110) with one added ZnF₂ unit, one Zn atom takes 2 hfac in exchange for the surface's halide", "sort": "ligand exchange", "process": "A model of a step in thermal atomic layer etching. Materials and reagents are varied systematically, so this pair needn't be a known or workable etch.", "surface": "ZnF₂(110) with one added ZnF₂ unit. The reacting atom is the added Zn. It starts with 5 F as neighbours, of which no F is terminal.", "notation": "Each energy is that of its equation's right side less the left, so it's negative where energy is released. What isn't in square brackets is a gas. hfac is hexafluoroacetylacetonate.", "series": [{"series": "On fluorides and fluorinated surfaces, a metal atom takes 2 hfac in exchange for the surface's halide", "what_changes": "the surface", "here": "ZnF₂(110) with one added ZnF₂ unit"}, {"series": "On surfaces of ZnF₂, a metal atom takes 2 hfac in exchange for the surface's halide", "what_changes": "the face or the site", "here": "ZnF₂(110) with one added ZnF₂ unit"}, {"series": "On ZnF₂(110) with one added ZnF₂ unit, one Zn atom takes 2 of an anionic ligand in exchange for the surface's halide", "what_changes": "the ligand", "here": "hfac"}, {"series": "On ZnF₂(110) with one added ZnF₂ unit, one Zn atom takes one hfac after another", "what_changes": "their number", "here": 2}, {"series": "On fluorides and fluorinated surfaces, a metal atom takes as many hfac as its valence", "what_changes": "the surface", "here": "ZnF₂(110) with one added ZnF₂ unit"}], "method": {"slab": "The slab was cut from the crystal, at r²SCAN+rVV10's lattice, as a stoichiometric and nonpolar one whose ending the learned potential PET-MAD chose. Both its sides were relaxed in r²SCAN+rVV10 before its lowest atoms were held. One formula unit was then put on top, in the lowest place that the potential found, as a model of a rough surface. For this record DFT relaxed all but the 40 held atoms of the slab's 147 (Zn₄₉F₉₈), in a periodic cell of 13.24 by 14.13 Å at 62° (1.65 nm²) that is 30 Å high.", "dft": "Plane-wave PAW DFT in our DFT code, with a cutoff of 570 eV (around which the plane waves fade out), the Γ point alone, Gaussian smearing of 0.02 eV and a dipole correction. Each gas is one molecule in a box, at the same cutoff. Structures were converged on r²SCAN+rVV10's own forces, to 0.03 eV/Å unless a doubt says otherwise, by our optimiser, in which a learned potential only chooses the next point. Each energy is then a single point with a search for lower electronic states, magnetic ones included. The values in HSE06-D3(BJ), rev-vdW-DF2, RPBE and ωB97M-V are such single points on r²SCAN+rVV10's structures, and not those methods' own minima or saddles. RPBE has no dispersion term, so can put a state that dispersion binds, as it does a large adsorbed molecule, far too high.", "search": "Each changed surface was searched with the potential PET-MAD-S 1.6, learned from r²SCAN without spin, with D3(BJ) added, in 144 to 528 relaxations from random starts, short hot dynamics, ligands placed anew and hops of anions. Only forms in which every ligand is whole and bonded to the reacting atom, and no other metal atom has moved by over 1.6 Å, were counted. Those counts include a deeper search, from new starts and with more moves of anions, for the surface with 2 hfac on its Zn atom and 2 F fewer and the surface without its Zn atom and 2 F. The vacancy was also searched without the limit on moves, which gained 0.1 eV at most. Molecules' shapes and spins were searched with the learned potential OrbMol-v2. DFT relaxed the lowest one or few of each, and its own lowest is given. A lower form may exist.", "crystal": "The bulk crystal is ZnF₂ in the space group P4_2/mnm, relaxed in r²SCAN+rVV10, with a 5×5×7 mesh of k-points."}, "known_errors": ["This sort missed our check against the temperatures at which chlorosilanes and TiCl₄ begin to etch fluoride powders, which tests only an order. Over 17 cases, the energy of an atom's whole removal from one flat face in r²SCAN+rVV10 put 28 of 38 like pairs (74%) in the measured order, where the mark was 75% and chance gives 50%. Those cases rest on seven slabs, and no other ligand or sort of surface was tested.", "A search with twice the effort and another seed led DFT to a form of one of the changed surfaces over 0.1 eV lower in 11 of 46 repeated cases (by up to 1.33 eV). Those repeats were made without any deeper search. On halides, slabs with 1.5 to 2.1 times the atoms changed 12 cases' energies by 0.076 eV on average (2.1% of their mean size), and by at most 0.22. VASP, on the same structures and where it found the same total moments, changed 26 cases' energies by 0.035 eV on average (1.3% of their mean size), and by at most 0.18. A finer k-mesh changed 24 cases' energies by 0.007 eV on average (0.2% of their mean size), and by at most 0.08.", "With two or more ligands on the atom, one search alone can miss a far lower form. ", "Molecules and crystals passed our check of the changes between like cases, against measured or tabulated enthalpies, which include the vibrations that these energies lack. r²SCAN+rVV10's mean errors, with their shares of the enthalpies' mean size, were 0.17 eV (5%) for 19 sublimations of halides, 0.10 eV (9%) for 13 gaseous dimers and adducts, 0.31 eV (33%) for 9 gas reactions that each exchange two to four F for Cl (half of it from InF₃ alone) and 0.33 eV (35%) for 4 reactions that form gaseous acetylacetonates. In the first two groups its values mostly lie above the enthalpies. On r²SCAN+rVV10's structures the four shares were 4, 8, 50 and 52% in HSE06-D3(BJ); 11, 10, 39 and 46% in rev-vdW-DF2; 43, 42, 41 and 53% in RPBE; 4, 5, 35 and 24% in ωB97M-V.", "Energies are electronic ones, extrapolated to no smearing, with no zero-point, thermal or entropy terms and no spin–orbit coupling. They hold for this slab and coverage, and the slab's size wasn't varied for this case.", "These are differences between minima. No barrier was calculated, nor any decomposition of the ligands, and each gas is the one written molecule, though some would condense or form larger ones."], "doubts": ["Some of these results are doubtful; see the notes after them."], "values": [{"quantity": "energy to take up the last ligand from its acid", "definition": "[the surface with 1 hfac on its Zn atom and 1 F fewer] + Hhfac → [the surface with 2 hfac on its Zn atom and 2 F fewer] + HF", "eV": {"r²SCAN+rVV10": -0.57, "HSE06-D3(BJ)": -0.33, "rev-vdW-DF2": -0.27, "RPBE": 0.99, "ωB97M-V": -0.58}, "agreement": "The 4 methods with dispersion agree on the sign, and span 0.31 eV, or 54% of r²SCAN+rVV10's value. RPBE, without dispersion, has the opposite sign to r²SCAN+rVV10."}, {"quantity": "energy for the atom to leave with its ligands", "definition": "[the surface with 2 hfac on its Zn atom and 2 F fewer] → [the surface without its Zn atom and 2 F] + Zn(hfac)₂", "eV": {"r²SCAN+rVV10": 2.77, "HSE06-D3(BJ)": 2.01, "rev-vdW-DF2": 1.78, "RPBE": -0.98, "ωB97M-V": 2.59}, "agreement": "The 4 methods with dispersion agree on the sign, and span 0.99 eV, or 36% of r²SCAN+rVV10's value. RPBE, without dispersion, has the opposite sign to r²SCAN+rVV10."}, {"quantity": "energy for the atom to leave as its plain halide", "definition": "[the starting surface] → [the surface without its Zn atom and 2 F] + ZnF₂", "eV": {"r²SCAN+rVV10": 2.56, "HSE06-D3(BJ)": 2.16, "rev-vdW-DF2": 1.79, "RPBE": 0.72, "ωB97M-V": 2.41}, "agreement": "The 4 methods with dispersion agree on the sign, and span 0.77 eV, or 30% of r²SCAN+rVV10's value. RPBE, without dispersion, has the same sign as r²SCAN+rVV10."}, {"quantity": "energy of the whole removal from this site", "definition": "[the starting surface] + 2 Hhfac → [the surface without its Zn atom and 2 F] + Zn(hfac)₂ + 2 HF", "eV": {"r²SCAN+rVV10": 1.23, "HSE06-D3(BJ)": 0.85, "rev-vdW-DF2": 0.78, "RPBE": 0.01, "ωB97M-V": 1.07}, "agreement": "The 4 methods with dispersion agree on the sign, and span 0.45 eV, or 37% of r²SCAN+rVV10's value."}, {"quantity": "energy of the whole removal from the bulk crystal", "definition": "[one Zn atom's share of the bulk crystal] + 2 Hhfac → Zn(hfac)₂ + 2 HF", "eV": {"r²SCAN+rVV10": 1.52, "HSE06-D3(BJ)": 1.27, "rev-vdW-DF2": 1.16, "RPBE": 0.55, "ωB97M-V": 1.4}, "agreement": "The 4 methods with dispersion agree on the sign, and span 0.36 eV, or 24% of r²SCAN+rVV10's value. RPBE, without dispersion, has the same sign as r²SCAN+rVV10."}], "states": {"about": "All of these are r²SCAN+rVV10's, unless a key names another method. An atom's number is its place in the cell, and a bonded neighbour is any atom within about 1.3 times the sum of the covalent radii. A slab's gap and edges are those of the whole thin slab at its k-points, surface states and underside included, so they aren't the material's own. Where a molecule has no bound empty level, its LUMO is a state of its box. The dipole is the whole cell's, and is positive where its positive end is on top. Numbers differ from state to state. Positions are those of the reacting atom, its ligands and their bonded neighbours, or of the atoms around a vacancy, with the vacuum along +z.", "each": [{"state": "the starting surface", "formula": "Zn₄₉F₉₈", "bonded_neighbours_Å": {"Zn145": "F146 1.90, F147 1.90, F131 2.05, F130 2.05, F100 2.15"}, "bonds_that_tie_it_to_the_surface_Å": {"Zn145": [1.9, 1.9, 2.05, 2.05, 2.15]}, "bader_charges_e": {"Zn145": 1.5}, "gap_eV": {"r²SCAN+rVV10": 3.8, "HSE06-D3(BJ)": 5.57}, "band_edges_from_the_vacuum_eV": {"r²SCAN+rVV10": {"highest_filled": -8.2, "lowest_empty": -4.39}, "HSE06-D3(BJ)": {"highest_filled": -9.48, "lowest_empty": -3.92}}, "dipole_e_Å": 0.12, "positions_Å": "F100 11.35 7.80 13.61; F130 13.14 6.45 15.10; F131 13.14 9.15 15.11; Zn145 11.72 7.80 15.73; F146 10.47 6.38 15.80; F147 10.47 9.23 15.80"}, {"state": "the surface with 1 hfac on its Zn atom and 1 F fewer", "formula": "Zn₄₉C₅HO₂F₁₀₃", "other_starts_relaxed_by_dft_lie_higher_by_eV": [0.0], "bonded_neighbours_Å": {"Zn144": "F146 1.91, F145 2.04, F130 2.23, F100 2.28, O159 1.93, O147 2.09"}, "bonds_that_tie_it_to_the_surface_Å": {"Zn144": [1.91, 2.04, 2.23, 2.28]}, "ligands'_bonds_to_metal_atoms_Å": ["hfac: O147–Zn44 2.16, O147–Zn144 2.09, O159–Zn144 1.93"], "rise_from_its_starting_place_Å": 0.25, "bader_charges_e": {"Zn144": 1.48, "O147": -1.21, "O159": -1.18, "sum over the ligands": -0.69}, "gap_eV": {"r²SCAN+rVV10": 3.41, "HSE06-D3(BJ)": 4.28}, "dipole_e_Å": 0.3}, {"state": "the surface with 2 hfac on its Zn atom and 2 F fewer", "formula": "Zn₄₉C₁₀H₂O₄F₁₀₈", "other_starts_relaxed_by_dft_lie_higher_by_eV": [0.01, 0.44, 0.59], "bonded_neighbours_Å": {"Zn143": "O158 1.93, O172 2.05, O146 2.07, F144 2.02, F100 2.16"}, "bonds_that_tie_it_to_the_surface_Å": {"Zn143": [2.02, 2.16]}, "ligands'_bonds_to_metal_atoms_Å": ["hfac: O146–Zn44 2.17, O146–Zn143 2.07, O158–Zn143 1.93", "hfac: O160–Zn42 1.97, O172–Zn43 2.10, O172–Zn143 2.05"], "rise_from_its_starting_place_Å": 0.28, "bader_charges_e": {"Zn143": 1.47, "O146": -1.21, "O158": -1.17, "O160": -1.2, "O172": -1.24, "sum over the ligands": -1.41}, "gap_eV": {"r²SCAN+rVV10": 3.17, "HSE06-D3(BJ)": 4.09}, "band_edges_from_the_vacuum_eV": {"r²SCAN+rVV10": {"highest_filled": -7.51, "lowest_empty": -4.34}, "HSE06-D3(BJ)": {"highest_filled": -8.06, "lowest_empty": -3.98}}, "dipole_e_Å": 0.47, "positions_Å": "Zn42 10.02 3.10 13.87; Zn43 9.88 6.19 13.90; Zn44 9.93 9.41 13.94; Zn46 9.97 12.52 13.81; F100 11.25 7.79 13.89; Zn143 11.70 7.62 16.00; F144 13.04 6.39 15.13; O146 10.54 9.33 16.03; C147 10.73 10.19 16.95; C148 9.74 11.36 16.98; F149 10.11 12.33 16.06; F150 9.71 11.98 18.15; F151 8.52 10.96 16.68; C152 11.70 10.18 17.94; C153 12.59 9.13 18.19; C154 13.65 9.32 19.30; F155 13.44 10.42 20.02; F156 13.65 8.27 20.12; F157 14.86 9.41 18.73; O158 12.66 8.01 17.63; H159 11.74 11.03 18.61; O160 10.10 3.26 15.84; C161 9.26 3.46 16.72; C162 8.76 2.21 17.49; F163 8.85 1.12 16.73; F164 7.51 2.33 17.92; F165 9.55 2.04 18.57; C166 8.80 4.71 17.21; C167 9.28 5.94 16.87; C168 8.75 7.14 17.67; F169 7.86 6.80 18.60; F170 9.80 7.72 18.32; F171 8.21 8.06 16.88; O172 10.17 6.25 15.97; H173 8.04 4.68 17.97"}, {"state": "Hhfac", "formula": "C₅H₂O₂F₆", "bonded_neighbours_Å": {"H1": "O14 1.01"}, "bader_charges_e": {"H1": 0.65, "O14": -1.16}}, {"state": "HF", "formula": "HF", "bonded_neighbours_Å": {"H1": "F2 0.92"}, "bader_charges_e": {"H1": 0.72, "F2": -0.72}}, {"state": "the surface without its Zn atom and 2 F", "formula": "Zn₄₈F₉₆", "bonded_neighbours_Å": {"F100": "Zn43 2.00, Zn44 2.00, Zn24 2.08", "F130": "Zn24 1.93, Zn22 1.93", "F131": "Zn24 1.93, Zn26 1.93", "Zn43": "F87 1.96, F100 2.00, F97 2.00, F120 2.00, F123 2.00", "Zn44": "F91 1.96, F103 2.00, F100 2.00, F123 2.00, F126 2.00"}, "gap_eV": {"r²SCAN+rVV10": 3.8, "HSE06-D3(BJ)": 5.56}, "dipole_e_Å": -0.01, "positions_Å": "Zn43 9.97 6.24 13.81; Zn44 9.97 9.36 13.81; F100 11.21 7.80 13.89; F130 13.21 6.24 15.13; F131 13.22 9.36 15.13"}, {"state": "Zn(hfac)₂", "formula": "ZnC₁₀H₂O₄F₁₂", "bonded_neighbours_Å": {"Zn1": "O2 1.93, O14 1.93, O28 1.93, O16 1.93"}, "bader_charges_e": {"Zn1": 1.41, "O2": -1.19, "O14": -1.19, "O16": -1.19, "O28": -1.19}, "homo_lumo_gap_eV": {"r²SCAN+rVV10": 3.37, "HSE06-D3(BJ)": 4.3}, "positions_Å": "Zn1 8.50 9.06 11.24; O2 8.10 10.67 12.22; C3 7.67 10.63 13.41; C4 7.42 12.04 14.00; F5 6.97 12.00 15.26; F6 8.56 12.74 13.98; F7 6.52 12.68 13.25; C8 7.42 9.52 14.21; C9 7.62 8.21 13.77; C10 7.32 7.05 14.73; F11 6.88 7.47 15.93; F12 6.38 6.25 14.20; F13 8.42 6.32 14.93; O14 8.04 7.82 12.65; H15 7.06 9.67 15.22; O16 10.29 8.91 10.52; C17 10.50 8.73 9.29; C18 12.00 8.65 8.95; F19 12.61 9.78 9.31; F20 12.56 7.64 9.63; F21 12.23 8.45 7.65; C22 9.57 8.60 8.26; C23 8.20 8.66 8.47; C24 7.26 8.50 7.26; F25 6.45 7.45 7.45; F26 7.92 8.32 6.11; F27 6.50 9.60 7.13; O28 7.57 8.83 9.55; H29 9.94 8.44 7.26"}, {"state": "ZnF₂", "formula": "ZnF₂", "bonded_neighbours_Å": {"Zn1": "F3 1.71, F2 1.71"}, "bader_charges_e": {"Zn1": 1.36, "F3": -0.68}}]}, "notes_on_the_results": {"doubts": ["The relaxation of Zn(hfac)₂ ran out of steps, with a largest force of 0.05 eV/Å."]}, "run_times": ["r²SCAN+rVV10 relaxation in our DFT code, with the learned potential PET-MAD choosing the steps, 9 runs (144 to 173 atoms): 62 to 753 s each on 16 vCPUs (AMD EPYC, Intel Xeon).", "r²SCAN+rVV10 single point in our DFT code, with a search for lower electronic states, 9 runs (144 to 173 atoms): 62 to 355 s each on 16 vCPUs (AMD EPYC, AMD EPYC 9R45, Intel Xeon).", "search for low forms with the learned potential PET-MAD and D3(BJ), 8 runs (144 to 173 atoms): 1,535 to 5,937 s each on 16 vCPUs (AMD EPYC, Intel Xeon).", "rev-vdW-DF2 single point in our DFT code, with a search for lower electronic states, 5 runs (144 to 173 atoms): 82 to 203 s each on 16 vCPUs (Intel Xeon).", "RPBE single point in our DFT code, with a search for lower electronic states, 5 runs (144 to 173 atoms): 43 to 138 s each on 16 vCPUs (AMD EPYC, Intel Xeon).", "HSE06-D3(BJ) single point in our DFT code, with a search for lower electronic states, 4 runs (144 to 160 atoms): 328 to 779 s each on 16 vCPUs (AMD EPYC, Intel Xeon).", "ωB97M-V single point in our DFT code, with a search for lower electronic states, 3 runs (144 to 147 atoms): 1,286 to 1,938 s each on 16 vCPUs (AMD EPYC, Intel Xeon).", "a run of our DFT code that needed more memory (160 atoms): 1,313 s on 16 vCPUs (AMD EPYC).", "ωB97M-V single point in our DFT code, with a search for lower electronic states, 2 runs (160 to 173 atoms): 60 to 82 s each on one H100.", "HSE06-D3(BJ) single point in our DFT code, with a search for lower electronic states (173 atoms): 22 s on one H100.", "search for a molecule's low forms with the learned potential OrbMol-v2, 4 runs (2 to 29 atoms): 10 to 498 s each on 8 vCPUs (AMD EPYC).", "r²SCAN+rVV10 relaxation of a molecule in our DFT code, with the learned potential OrbMol-v2 choosing the steps, 4 runs (2 to 29 atoms): 12 to 908 s each on 16 vCPUs (AMD EPYC).", "r²SCAN+rVV10 single point of a molecule in our DFT code, with a search for lower electronic states, 2 runs (15 to 29 atoms): 29 to 57 s each on 16 vCPUs (AMD EPYC).", "rev-vdW-DF2 single point of a molecule in our DFT code, with a search for lower electronic states, 2 runs (15 to 29 atoms): 20 to 35 s each on 16 vCPUs (AMD EPYC).", "RPBE single point of a molecule in our DFT code, with a search for lower electronic states, 2 runs (15 to 29 atoms): 13 to 22 s each on 16 vCPUs (AMD EPYC).", "HSE06-D3(BJ) single point of a molecule in our DFT code, with a search for lower electronic states (15 atoms): 19 s on one H200.", "ωB97M-V single point of a molecule in our DFT code, with a search for lower electronic states, 2 runs (15 to 29 atoms): 22 to 43 s each on one H200.", "r²SCAN+rVV10 single point of a molecule in our DFT code, with a search for lower electronic states, 2 runs (2 to 3 atoms): 30 to 32 s each on 8 vCPUs (AMD EPYC).", "rev-vdW-DF2 single point of a molecule in our DFT code, with a search for lower electronic states, 2 runs (2 to 3 atoms): 16 to 18 s each on 8 vCPUs (AMD EPYC).", "RPBE single point of a molecule in our DFT code, with a search for lower electronic states, 2 runs (2 to 3 atoms): 9 to 10 s each on 8 vCPUs (AMD EPYC).", "HSE06-D3(BJ) single point of a molecule in our DFT code, with a search for lower electronic states, 2 runs (2 to 3 atoms): 19 to 22 s each on 8 vCPUs (AMD EPYC).", "ωB97M-V single point of a molecule in our DFT code, with a search for lower electronic states, 2 runs (2 to 3 atoms): 60 to 66 s each on 8 vCPUs (AMD EPYC).", "HSE06-D3(BJ) single point of a molecule in our DFT code, with a search for lower electronic states (29 atoms): 16 s on one H100.", "r²SCAN+rVV10 single point of the bulk crystal in our DFT code, with a search for lower electronic states (6 atoms): 3 s on 16 vCPUs (AMD EPYC).", "rev-vdW-DF2 single point of the bulk crystal in our DFT code, with a search for lower electronic states (6 atoms): 4 s on 16 vCPUs (AMD EPYC).", "RPBE single point of the bulk crystal in our DFT code, with a search for lower electronic states (6 atoms): 3 s on 16 vCPUs (AMD EPYC).", "HSE06-D3(BJ) single point of the bulk crystal in our DFT code, with a search for lower electronic states (6 atoms): 47 s on 16 vCPUs (AMD EPYC).", "ωB97M-V single point of the bulk crystal in our DFT code, with a search for lower electronic states (6 atoms): 15 s on one H200."]}